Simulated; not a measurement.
{"formula": "PtIn2", "space_group": "Fm-3m", "property": "surface energy and work function", "of": {"face": "(1 0 0)", "terminations": ["Pt, with 2 In at 1.60 Å beneath it as cut", "2 In, with Pt at 1.60 Å beneath it as cut"]}, "method": {"name": "r²SCAN on a slab", "program": "dft", "known_error": "In our r²SCAN tests, work functions were 0.2 eV too low on average and up to 0.7 (37 faces of 16 crystals), and five elements' mean surface energies within 21% of measurement; compounds' are untested."}, "notes": ["The surface stress is rough: in our test on one face of a metal, it went from 0.8 to 1.9 N/m with the mesh and the thickness.", "The cut breaks 19.5 Pt–In (2.77 Å) and 9.8 In–In (3.20 Å) bonds per nm², for the two new faces together.", "The slab's two sides differ, so its energy and stress are their means, and any pair of numbers is in the order of the terminations.", "The slab is bare and stoichiometric. A learned potential (PET-OMat) chose its cut and starting positions, from which r²SCAN relaxed it, with its middle held. A reconstruction may have been missed, and no other thickness was tried.", "The values leave out spin–orbit coupling."], "structure": {"cell": {"a": 6.404}, "sites": [["Pt", "4a", 0, 0, 0], ["In", "8c", 0.25, 0.25, 0.25]], "relaxed_in": "r²SCAN", "starting_structure": "a measured one from the Crystallography Open Database", "slab": {"atoms": 30, "thickness_A": 16.0, "surface_cell": {"a": 6.4, "b": 6.4, "gamma": 90.0}}}, "values": {"mean_surface_energy_J_per_m2": 1.26, "work_function_eV": [4.6, 3.7], "mean_tensile_surface_stress_averaged_over_directions_N_per_m": 0.0, "outer_atoms_move_out_from_slab_middle_A": [{"Pt": -0.23}, {"In": -0.15}]}, "ground_state": {"method": "r²SCAN", "program": "dft", "energy_above_hull_meV_per_atom": 0, "magnetic_order": "none"}, "notes_on_the_results": {"notes": ["Relaxing forms new In–In bonds of 3.03 Å in place of severed ones, and doubles the face's cell.", "Another cut of this face gives 1.26 J/m².", "Another cut of this face gives 1.29 J/m²."]}, "run_times": {"this_property": ["The learned potential PET-OMat, screening and relaxations of candidate slabs, 3 runs (at most 112 atoms): from 28 s (1 face) to 72 s (8 faces) on 16 vCPUs (Intel Xeon), summing to 2.2 min.", "r²SCAN relaxation in a fixed cell, 6 runs (cell with vacuum): from 26 s (12 atoms, 64 k-points, 3 steps) to 5.1 min (42 atoms, 24 k-points, 4 steps) on 16 vCPUs, summing to 17 min.", "r²SCAN single point, 5 runs: from 23 s (12 atoms, 144 k-points, cell with vacuum) to 71 s (6 atoms, 1,701 k-points) on 4 vCPUs, summing to 3.8 min.", "r²SCAN single point, 6 runs: from 27 s (15 atoms, 144 k-points, cell with vacuum) to 3.8 min (42 atoms, 60 k-points, cell with vacuum) on 16 vCPUs, summing to 9.0 min.", "Together these used 7.8 vCPU-hours.", "These runs were for 6 cuts of its faces together."]}}